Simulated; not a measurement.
{"formula": "YbFe2", "space_group": "P6_3/mmc", "property": "magnetic ground state among collinear orders", "method": {"name": "r²SCAN", "program": "dft", "known_error": "On metals of V to Ni other than oxides and halides in our tests, it told rightly whether a magnet has a net moment or is an antiferromagnet in 82 of 96, made strong magnets' net moments 14% too large on average, and gave moments to 13 of 22 that have no magnetic order. Its competing phases and elements may have used any of our builds. Put on one zero, their energies agreed within 0.13 meV per atom in nine of ten, but about one magnetic run in fifty ended in another state."}, "notes": ["The moments are spins alone, and a site's is that within a sphere whose radius is about 0.4 of its atom's shortest bond.", "A label such as Fe1 counts that element's sites, in the structure's order.", "The values with spin–orbit coupling rest on a further run, with no atom moved and the spins started along c. All the others leave it out.", "r²SCAN binds trivalent Yb too weakly, by about 0.6 eV for each Yb atom beyond its usual error, and divalent YbCl₂ by 0.4, in our tests against measurement. It also puts Yb's filled 4f levels too high, which narrows the gap of a compound of divalent Yb or closes it. r²SCAN puts the magnetic metals Cr, Fe and Co too low in energy beside many of their compounds, so one that has been made can seem unstable, most of all where that element is among its competing phases.", "Plain r²SCAN's moments in the antiferromagnetic metals that we tested were about right where the measured ones are large, but 1 to 2 μB too high where those are about 2 μB or less. Plain r²SCAN also gives moments, small or large, to many metals that have no magnetic order."], "caution": "Some of these results are doubtful; see the notes after them.", "values": {"magnetic_order": "antiferromagnetic", "kind_of_order_is_decided_in_this_method": true, "net_moment_μB_per_formula_unit": 0.0, "site_moments_μB": {"Yb": [0.04, -0.04], "Fe1": [2.76, -2.76], "Fe2": [2.7, -2.7]}, "with_spin_orbit": {"sizes_of_spin_moments_μB": {"Fe": 2.71}}, "without_it_on_the_same_k_points": {"sizes_of_spin_moments_μB": {"Fe": 2.72}}, "list_of_orders": [{"order": "the ground state's order (spins opposed in none of the Fe2–Fe2 pairs at 2.44 Å, none of the Fe1–Fe2 pairs at 2.53 Å, 2/3 of the Fe2–Fe2 pairs at 2.82 Å and none of the Fe1–Fe1 pairs at 4.22 Å)", "energy_meV_per_magnetic_atom": -48}, {"order": "parallel spins", "energy_meV_per_magnetic_atom": 0}, {"order": "spins opposed in 1/3 of the Fe2–Fe2 pairs at 2.44 Å, 1/6 of the Fe1–Fe2 pairs at 2.53 Å, 1/3 of the Fe2–Fe2 pairs at 2.82 Å and none of the Fe1–Fe1 pairs at 4.22 Å", "energy_meV_per_magnetic_atom": 79}]}, "structure": {"cell": {"a": 5.239, "c": 8.504}, "sites": [["Yb", "4f", "1/3", "2/3", 0.0613], ["Fe", "2a", 0, 0, 0], ["Fe", "6h", 0.8462, 0.6924, 0.25]], "relaxed_in": "r²SCAN", "starting_structure": "a calculated one from the Materials Project"}, "ground_state": {"method": "r²SCAN", "program": "dft", "energy_above_hull_meV_per_atom": 126}, "notes_on_the_results": {"notes": ["By their coarse meshes of k-points, the list's energies can be several meV off.", "Spins are parallel out to 2.54 Å, and opposed in 2/3 of the Fe2–Fe2 pairs at 2.82 Å.", "This is the lowest state found from 26 collinear starts. The list's distances and energies, per Fe, are from rougher runs with fewer k-points, on the structure relaxed from parallel spins. With the two compared states relaxed and with the full k-points, this state lies 48 meV per Fe below parallel spins. The list leaves out further states, from +79 up.", "In its magnetic order, a distortion shifts atoms by up to 0.02 Å, which is averaged out in the structure that is given.", "Spin–orbit coupling takes the ground state's density of states at the Fermi level from 1.09 to 1.71 per eV per atom. So large a change may come from a sharp peak, and is then unreliable."]}}